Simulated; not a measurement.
{"formula": "Hf2Ir", "space_group": "Fd-3m", "property": "electric field gradients and quadrupole couplings", "method": {"name": "r²SCAN", "program": "dft", "known_error": "These runs use's own PAW data, which differ from the ground state's."}, "notes": ["The gradients are for atoms at rest. Vzz is the tensor's principal value of largest size. A coupling is the size of eQVzz/h, for the isotope's tabulated quadrupole moment Q (Stone, IAEA, INDC(NDS)-0833, 2021). A site's number counts its element's sites in the structure's order.", "Spin–orbit coupling is left out, which can move the gradients at and beside Hf and Ir. In our tests it moved some heavy elements' by next to nothing, and Bi's in Bi₂Se₃ by over half."], "caution": "Some of these results are doubtful; see the notes after them.", "structure": {"origin_choice": 2, "cell": {"a": 12.346}, "sites": [["Hf", "16c", 0, 0, 0], ["Hf", "48f", 0.4379, 0.125, 0.125], ["Ir", "32e", 0.2225, 0.2225, 0.2225]], "relaxed_in": "r²SCAN", "starting_structure": "a calculated one from the Materials Cloud three-dimensional crystals database, as copied in the data set Massive Atomic Diversity"}, "values": {"sites": {"Hf1": {"Vzz_1e21_V_per_m2": -4.51, "asymmetry": 0.0, "isotope": "177Hf", "quadrupole_coupling_size_MHz": 368, "highest_NQR_line_MHz": 78.8}, "Hf2": {"Vzz_1e21_V_per_m2": -31.8, "asymmetry": 0.32, "isotope": "177Hf", "quadrupole_coupling_size_MHz": 2591, "highest_NQR_line_MHz": 550}, "Ir": {"Vzz_1e21_V_per_m2": 27.8, "asymmetry": 0.0, "Vzz_axis": "along ⟨111⟩", "isotope": "191Ir", "quadrupole_coupling_size_MHz": 549, "highest_NQR_line_MHz": 274}}}, "ground_state": {"method": "r²SCAN", "program": "dft", "energy_above_hull_meV_per_atom": 42, "magnetic_order": "none"}, "notes_on_the_results": {"notes": ["Among the atoms of Ir, Vzz lies along 4 different directions.", "By Löwdin's projections in the DFT code, Ir's d orbitals hold 7.95 electrons, and dxy + dx²−y² − (dxz + dyz)/2 − dz² is +0.01, with z along the axis of Vzz. These counts move charge from anions to cations, so they compare only between sites with like neighbours, and to about 0.03 electron. A positive imbalance makes Vzz more positive, but uneven p orbitals, which aren't counted, often outweigh it.", "The gradient at Ir is less sure than the known error says.", "At Hf1 and Hf2, a coarser mesh of k-points may change the gradient by up to a quarter, or by 0.04 × 10²¹ V/m² where it is small.", "The remaining notes are on the crystal's structure and ground state.", "The crystal lies 42 meV per atom above another structure of this formula, one from OQMD in space group Pnma."]}, "run_times": {"this_property": ["r²SCAN single point with electric field gradients (24 atoms, 432 k-points): 69 s on 4 vCPUs (Intel Xeon).", "r²SCAN single point with electric field gradients on a coarser k-mesh as a check (24 atoms, 6×6×6 k-mesh): 2.3 min on 4 vCPUs (Intel Xeon).", "r²SCAN single point (24 atoms, 6×6×6 k-mesh): 95 s on 4 vCPUs (AMD EPYC).", "Together these used 20 vCPU-minutes."]}}